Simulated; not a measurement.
{"formula": "SrBiCuTe3", "space_group": "P2_1/m", "property": "orbital make-up of the electronic states", "method": {"name": "r²SCAN+rVV10, with Löwdin's projections of the states", "program": "our DFT code", "known_error": "In our tests on 61 crystals, our DFT code and VASP agreed within 0.05 eV on a centre and 1 point on a share nine times in ten, but another choice of orbitals often changes a share by 10 to 60% of itself, and typically moves a centre by 0.1 eV, or by 0.3 for an early metal's d and 0.7 for a metal's p."}, "notes": ["Our DFT code projects the states on free atoms' orbitals, made orthogonal by Löwdin's method, and our own script averages over energy, so counts and shares are approximate.", "A shell's centre is the mean energy of the middle 80% of its filled states, over all its element's atoms, and its marks are the means around their 10% and 90% points. Its count includes its share of the bonds, so a formally empty shell has one too.", "Energies are from the valence-band top, and states are counted down to −12 eV, or −17 for Bi 6s, Bi 6p, Te 5s and Te 5p. A shell may have gaps between its marks, so its centre is a mean and needn't be a level. Weight in a distant band can pull a mark far out, and the centre too.", "The shares of the highest filled and the lowest empty state are means over any states that are degenerate with them. Those within 0.3 eV can differ, since a flatter band nearby can outweigh that state.", "The rest of the states lies in shells that aren't named, such as most elements' outer s, or in no orbital, as between the atoms. Most metals' empty p shells aren't projected on, so their neighbours' counts and shares take in part of that weight.", "The empty d shell of Sr is projected on for the shares, and not for the counts.", "The d shell of Sr is wide enough to take in part of the neighbours' states, so its weight in the filled states can be too high.", "These states are calculated without spin–orbit coupling, which would split Bi 6p and Te 5p, and could mix or swap the make-up of the band edges.", "The remaining notes are on the crystal's structure and ground state.", "The ground state's two gaps alone don't show whether spin–orbit coupling has inverted the bands.", "r²SCAN+rVV10 puts Cu's and Ag's filled d levels too high, so such a compound's gap is typically 0.6 to 1.1 eV too narrow, and can close.", "With spin–orbit coupling a gap in r²SCAN+rVV10 is usually too narrow, unless the bands are inverted, so it needn't be nearer the real one than the gap without."], "structure": {"cell": {"a": 9.315, "b": 4.356, "c": 9.525, "beta": 102.33}, "sites": [["Sr", "2e", 0.1707, 0.25, 0.2459], ["Bi", "2e", 0.6636, 0.25, 0.1532], ["Cu", "2e", 0.0657, 0.25, 0.5653], ["Te", "2e", 0.1057, 0.25, 0.8684], ["Te", "2e", 0.5696, 0.25, 0.8191], ["Te", "2e", 0.7808, 0.25, 0.4834]], "relaxed_in": "r²SCAN+rVV10", "starting_structure": "a calculated one from the Alexandria database"}, "values": {"filled_shells": {"Bi 6s": {"electrons_per_atom": 2.0, "centre_eV": -11.27, "lower_mark_eV": -13.4, "upper_mark_eV": -4.6}, "Bi 6p": {"electrons_per_atom": 2.5, "centre_eV": null, "lower_mark_eV": null, "upper_mark_eV": -2.4}, "Cu 3d": {"electrons_per_atom": 9.9, "centre_eV": -2.26, "lower_mark_eV": -3.4, "upper_mark_eV": -1.1}, "Te 5s": {"electrons_per_atom": 1.8, "centre_eV": -11.24, "lower_mark_eV": -12.5, "upper_mark_eV": -8.6}, "Te 5p": {"electrons_per_atom": 4.8, "centre_eV": -2.79, "lower_mark_eV": -4.8, "upper_mark_eV": -1.0}}, "shares_within_0.3_eV_of_the_valence_band_top_percent": {"Te 5p": 58, "Cu 3d": 35, "Sr 4d": 5, "the rest": 2}, "shares_within_0.3_eV_of_the_conduction_band_bottom_percent": {"Bi 6p": 55, "Te 5p": 17, "Te 5s": 9, "Sr 4d": 8, "the rest": 10}, "shares_of_the_highest_filled_state_percent": {"Te 5p": 61, "Cu 3d": 34, "Sr 4d": 4, "the rest": 1}, "shares_of_the_lowest_empty_state_percent": {"Bi 6p": 61, "Te 5s": 15, "Te 5p": 9, "Sr 4d": 4, "the rest": 11}}, "ground_state": {"method": "r²SCAN+rVV10", "program": "our DFT code", "energy_above_hull_meV_per_atom": 53, "magnetic_order": "none"}, "notes_on_the_results": {"notes": ["Part of Bi 6p lies far down, among the s bands, which pull its lower mark down to −10.2 eV, and can pull its centre too, which comes out at −4.52 eV, so neither is given as a value."]}, "run_times": {"this_property": ["Our DFT code, r²SCAN+rVV10 single point with density of states, 2 runs (12 atoms, 112 k-points, 468-point k-mesh for the density of states): 43 to 62 s each on 16 vCPUs (AMD EPYC).", "Of these, the runs added for the analysis of the shells (methods run: r²SCAN+rVV10) used 17 vCPU-minutes.", "Of these, the runs added for the analysis of the band edges (methods run: r²SCAN+rVV10) used 11 vCPU-minutes.", "A calculation may also rest on runs that weren't added for it."]}}